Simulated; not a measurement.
{"formula": "BaZrO3", "space_group": "Pm-3m", "property": "the elastic constants, and the bulk, shear and Young's moduli, in a hybrid", "method": {"name": "small strains in a hybrid, starting from the crystal as relaxed in r²SCAN0", "program": "dft", "run_in": "r²SCAN0", "as_run": ["The DFT code strained the relaxed crystal in r²SCAN0. Its stresses are corrected for a coarse k-mesh by runs of r²SCAN."], "in_general": "The crystal is strained slightly along each independent direction, in the hybrid that relaxed it and its own magnetic order. Each cell's atoms are relaxed on a coarse k-mesh, and r²SCAN's change of stress on a fine one corrects for that, except in a magnetic or correlated insulator, or where a strain nearly closes r²SCAN's gap. The moduli are Hill's means at 0 K. The DFT code relaxes the crystal and each strained cell's atoms, and gives the stresses. Our own scripts combine them and fit the constants."}, "notes": ["The DFT code strained the relaxed crystal in r²SCAN0. Its stresses are corrected for a coarse k-mesh by runs of r²SCAN."], "structure": {"cell": {"a": 4.184}, "sites": [["Ba", "1a", 0, 0, 0], ["Zr", "1b", 0.5, 0.5, 0.5], ["O", "3c", 0, 0.5, 0.5]], "relaxed_in": "r²SCAN0", "starting_structure": "a measured one from the Crystallography Open Database"}, "values": {"bulk_modulus_in_GPa": 173, "shear_modulus_in_GPa": 107, "Young's_modulus_in_GPa": 267}, "notes_on_the_results": {"notes": ["Elastic constants in GPa (atoms relaxed under strains of about 1%): C₁₁ = 338, C₁₂ = 91.4, C₄₄ = 97.8.", "A polycrystal, by Hill's mean: bulk modulus 173 GPa, shear modulus 107 GPa, Young's modulus 267 GPa, Poisson's ratio 0.24.", "Held at the hybrid's lattice and not its own, and with its atoms relaxed, r²SCAN gives a bulk modulus of 175 GPa and a shear modulus of 104 GPa."]}, "run_times": {"this_calculation": ["r²SCAN relaxation in a fixed cell for the elastic constants, 3 runs (5 atoms, 256 k-points, 1 step): 7 to 13 s each on 4 vCPUs (AMD EPYC), summing to 31 s.", "r²SCAN0 relaxation in a fixed cell for the elastic constants, 2 runs (5 atoms, 54 k-points, 1 step): 9 s each on 16 vCPUs (AMD EPYC).", "r²SCAN single point for the elastic constants, 4 runs (5 atoms): from 5 s (54 k-points) to 8 s (256 k-points) on 4 vCPUs (AMD EPYC), summing to 25 s.", "Together these used 8.5 vCPU-minutes."]}}